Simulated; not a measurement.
{"material": "amorphous SiO₂/largely crystalline HfO₂ with an oxide layer of 75% P and 25% Pa", "family": "dipole layers between amorphous silica and largely crystalline hafnia", "design": {"dopant": "P", "codopant": "Pa", "share": 25}, "added_cations_1e14_per_cm2": {"P": 5.44, "Pa": 1.81}, "method": "Learned potentials made this structure. NEP89 quenched the two films, and PET-MAD relaxed them, and then, with every mass set to 25 u, melted the middle of the stack at 5000 K, held it at 3200 K for 4.5 ps, cooled it to 1400 K in 9 ps and then to 100 K, and relaxed it. r²SCAN at 500 eV (PAW, Γ point, dipole correction) then relaxed it for up to 12 steps, towards 0.12 eV/Å. Atoms tagged 0 stayed where the potentials put them, and those tagged 2 moved as one body. The undoped stacks' and crystalline oxides' values were calculated beforehand in the DFT code, with the same PAW files. A threshold shift is the vacuum step of a blank, which is the same stack with a layer of HfO₂, less this stack's. In trials with P alone, no chain of bonds joined the silica to the hafnia in 3 of 16 cells. The shift of such a cell is that of two separate faces with the oxide between them, and not of a bonded gate stack.", "check_against_measurements": "This method missed its check: for six elements, differences between mean shifts were 0.32 V off, where 0.25 was allowed and predicting no change gives 0.44. That supports a large change's direction, and not its size. The other quantities are unchecked. No measured shift was compared for P. No measured shift was compared for Pa.", "limits": "There is no silicon channel, gate metal or fixed charge, and the layer was put at the interface by hand. The potentials have no explicit long-range electrostatics. PET-MAD's energies favour large dipoles more than r²SCAN's do, so it probably exaggerates differences between layers. The slab's free faces can set its gap. The melt's height is fixed by an assumed volume for each oxide, which the added thickness mostly repeats.", "note": "This is one small glass. Its step scatters from glass to glass by 0.6 to 1.2 V, depending on the layer, so only the mean of many is a prediction. A state's shares are as the DFT code divides it among the atoms, and another division would give other shares.", "zero_of_the_shifts": "The blank only adds HfO₂ to HfO₂, which should shift nothing, yet its vacuum step lies 0.26 ± 0.05 V from that of the stack with no layer, for an unknown cause. So the zero of these shifts is unsure by about that much, and those from the blank were mostly more negative than the measured ones.", "threshold_shift_of_all_cells_V": {"mean": -0.594, "standard_error": 0.094, "cells": 126, "mean_from_the_stack_with_no_layer": -0.326}, "r2SCAN": {"vacuum_step_hafnia_less_silica_eV": 0.16, "slab_gap_eV": 2.42, "highest_filled_state_shares": {"O": 0.94, "Si": 0.0, "Hf": 0.05, "P": 0.0, "Pa": 0.0}, "lowest_empty_state_shares": {"O": 0.09, "Si": 0.0, "Hf": 0.0, "P": 0.0, "Pa": 0.91}, "threshold_shift_V": -1.044, "largest_force_left_eV_per_angstrom": 0.089, "dopants": {"P": {"effective_coordination_number": 3.94, "oxygen_bond_angstrom": 1.542, "share_of_its_oxygens_on_Si": 0.09, "share_of_its_oxygens_on_Hf": 0.52}, "Pa": {"effective_coordination_number": 5.42, "oxygen_bond_angstrom": 2.211, "share_of_its_oxygens_on_Si": 0.0, "share_of_its_oxygens_on_Hf": 0.43}}, "Si_O_Si_bridges": 47, "oxygens_on_one_Si": 2, "O_O_bonds": 0}, "structure_from_the_learned_potentials": {"cell_angstrom": [10.5, 10.5, 30.0], "elements": "O Si O O O O Si O O O Si O O Si O O Si Si Si O O Si O O O Si Si O Si O O O Si O O Si Si O O Si O Si O Si O O O O Si Si O O Si O O Si O O Si O O O O O O O Si O O O Si O O O Hf O O O O O Hf O O Hf O O Hf O O O Hf O O O Hf O O O Hf O Hf O O O O O O O O O O O Hf O O Hf Hf Hf O O Hf O O Hf Hf Hf Hf Hf Hf Hf O O O Hf Hf Hf O O O O O O Hf O O O O P P O O P P O Pa O O O O Pa O O P O O O O O P O O O", "tags": "0100100010110011011101001011001101001001100010000001001000010111011011111122122211121122122121122121112221121222221121222221212221111111211112121111111111111111111111111111", "positions_angstrom": [[7.891, 5.193, 6.227], [9.306, 1.893, 10.281], [6.822, 0.282, 7.957], [1.609, 0.13, 7.908], [1.868, 1.5, 10.191], [0.536, 1.276, 5.786], [8.693, 3.921, 6.892], [8.406, 7.182, 7.929], [3.516, 8.91, 11.814], [0.491, 7.145, 7.821], [8.94, 4.73, 9.974], [7.79, 1.809, 9.765], [2.058, 3.404, 5.278], [9.74, 7.282, 8.867], [9.822, 6.103, 9.994], [7.07, 8.919, 9.827], [4.563, 2.6, 8.166], [2.183, 8.353, 11.096], [3.627, 4.77, 11.457], [7.449, 5.124, 10.388], [5.439, 8.671, 7.66], [9.876, 9.534, 10.989], [3.94, 5.146, 5.139], [1.858, 6.798, 5.548], [3.059, 5.32, 10.031], [4.308, 0.776, 5.837], [6.137, 5.952, 10.767], [0.978, 9.411, 11.266], [6.03, 9.64, 8.811], [7.02, 7.79, 5.754], [6.045, 9.698, 12.099], [3.974, 0.974, 11.81], [7.302, 1.797, 8.223], [9.781, 8.755, 9.555], [4.41, 7.724, 5.393], [0.564, 7.515, 6.225], [7.132, 8.664, 11.438], [9.622, 7.086, 5.597], [4.414, 2.258, 5.089], [3.205, 2.054, 10.904], [9.596, 0.628, 11.235], [1.221, 1.483, 8.71], [6.127, 2.892, 8.264], [3.434, 6.524, 5.875], [5.226, 4.823, 11.49], [3.928, 3.719, 7.211], [5.436, 10.142, 5.48], [4.317, 1.161, 7.429], [8.194, 6.815, 6.348], [3.628, 3.622, 5.622], [8.135, 2.38, 6.939], [0.962, 5.062, 13.347], [0.884, 2.815, 6.207], [3.536, 6.479, 7.484], [10.136, 1.555, 8.937], [1.424, 10.497, 6.286], [8.848, 4.271, 8.452], [2.868, 0.084, 5.549], [5.616, 8.594, 6.044], [9.542, 3.436, 10.798], [0.703, 9.109, 5.967], [6.613, 7.16, 11.738], [2.938, 3.357, 11.831], [4.827, 10.131, 9.792], [10.112, 3.799, 6.118], [4.07, 2.622, 9.678], [3.628, 6.567, 9.103], [1.507, 2.741, 7.723], [5.208, 6.609, 9.577], [8.685, 8.851, 11.896], [4.613, 10.044, 11.413], [2.7, 7.82, 9.647], [10.329, 9.829, 17.522], [10.265, 2.273, 16.897], [10.086, 0.626, 23.382], [8.339, 10.01, 23.095], [9.79, 0.941, 21.225], [6.587, 9.688, 24.907], [8.337, 7.286, 22.903], [8.334, 2.037, 22.896], [10.243, 4.94, 19.356], [5.131, 5.633, 19.187], [2.461, 9.904, 15.278], [4.836, 8.54, 24.484], [9.709, 3.801, 15.087], [2.604, 2.078, 16.808], [1.335, 8.542, 24.488], [1.335, 4.764, 23.098], [1.432, 3.941, 18.497], [4.835, 10.011, 23.092], [8.335, 3.287, 24.482], [6.551, 0.832, 21.237], [8.336, 4.761, 23.095], [1.067, 1.614, 14.61], [8.225, 7.272, 20.767], [3.087, 1.995, 24.851], [3.09, 7.246, 24.86], [1.989, 5.398, 15.989], [6.586, 5.875, 23.386], [3.311, 0.653, 21.286], [9.662, 7.868, 17.792], [4.867, 9.199, 18.298], [4.834, 4.763, 23.096], [6.582, 7.247, 24.855], [6.585, 1.995, 24.849], [3.025, 6.054, 21.257], [1.267, 9.373, 20.208], [4.832, 7.288, 22.9], [9.251, 8.743, 19.774], [4.834, 2.037, 22.895], [10.082, 1.994, 24.854], [1.335, 10.012, 23.095], [3.085, 0.626, 23.38], [1.332, 7.29, 22.905], [7.42, 8.657, 17.888], [8.146, 2.096, 20.72], [8.337, 8.54, 24.486], [4.102, 9.434, 16.42], [3.084, 9.688, 24.908], [1.332, 2.039, 22.898], [4.834, 3.287, 24.481], [10.087, 9.686, 24.911], [10.083, 7.244, 24.864], [1.525, 7.406, 20.727], [10.085, 5.877, 23.389], [10.246, 0.031, 19.527], [1.334, 3.29, 24.484], [6.588, 0.624, 23.38], [3.084, 5.878, 23.388], [4.87, 6.875, 20.743], [3.461, 8.266, 20.324], [4.906, 0.852, 19.284], [6.443, 8.435, 20.534], [1.282, 0.421, 16.403], [4.718, 2.099, 20.817], [6.493, 10.003, 19.293], [6.585, 4.436, 24.909], [6.683, 6.003, 21.296], [0.703, 6.829, 18.963], [8.644, 3.732, 19.656], [6.264, 3.189, 20.045], [10.085, 4.435, 24.911], [3.224, 10.085, 19.571], [3.084, 4.436, 24.911], [8.515, 6.338, 18.99], [0.657, 7.508, 16.36], [10.106, 6.247, 21.205], [4.098, 2.328, 16.288], [1.853, 6.226, 13.098], [1.981, 7.217, 14.284], [4.915, 3.228, 17.216], [1.957, 6.924, 15.898], [9.351, 3.483, 16.559], [5.962, 8.507, 15.82], [1.457, 3.451, 15.116], [2.562, 10.091, 17.715], [6.497, 6.344, 17.0], [8.446, 7.56, 16.101], [1.368, 1.483, 19.318], [6.58, 4.512, 18.322], [3.734, 3.074, 14.974], [7.851, 3.286, 16.866], [1.666, 2.982, 19.675], [3.229, 7.519, 16.424], [1.457, 7.085, 11.888], [8.195, 0.753, 19.171], [3.288, 5.747, 12.749], [4.731, 0.938, 16.123], [7.009, 7.757, 16.642], [3.116, 3.12, 20.163], [9.778, 4.748, 17.345], [0.632, 3.545, 20.67]]}, "structure_after_r2SCAN": {"cell_angstrom": [10.5, 10.5, 30.0], "elements": "O Si O O O O Si O O O Si O O Si O O Si Si Si O O Si O O O Si Si O Si O O O Si O O Si Si O O Si O Si O Si O O O O Si Si O O Si O O Si O O Si O O O O O O O Si O O O Si O O O Hf O O O O O Hf O O Hf O O Hf O O O Hf O O O Hf O O O Hf O Hf O O O O O O O O O O O Hf O O Hf Hf Hf O O Hf O O Hf Hf Hf Hf Hf Hf Hf O O O Hf Hf Hf O O O O O O Hf O O O O P P O O P P O Pa O O O O Pa O O P O O O O O P O O O", "tags": "0100100010110011011101001011001101001001100010000001001000010111011011111122122211121122122121122121112221121222221121222221212221111111211112121111111111111111111111111111", "positions_angstrom": [[7.891, 5.193, 6.227], [9.304, 1.902, 10.282], [6.822, 0.282, 7.957], [1.609, 0.13, 7.908], [1.874, 1.514, 10.182], [0.536, 1.276, 5.786], [8.693, 3.921, 6.892], [8.406, 7.182, 7.929], [3.507, 8.895, 11.809], [0.491, 7.145, 7.821], [8.897, 4.728, 9.981], [7.791, 1.814, 9.759], [2.058, 3.404, 5.278], [9.74, 7.282, 8.867], [9.772, 6.106, 9.994], [7.08, 8.933, 9.822], [4.563, 2.6, 8.166], [2.168, 8.363, 11.07], [3.557, 4.818, 11.518], [7.388, 5.079, 10.384], [5.439, 8.671, 7.66], [9.883, 9.544, 10.99], [3.94, 5.146, 5.139], [1.858, 6.798, 5.548], [3.035, 5.348, 10.057], [4.308, 0.776, 5.837], [6.111, 5.953, 10.793], [0.992, 9.453, 11.242], [6.03, 9.64, 8.811], [7.02, 7.79, 5.754], [6.039, 9.701, 12.089], [3.97, 0.97, 11.799], [7.302, 1.797, 8.223], [9.793, 8.753, 9.555], [4.41, 7.724, 5.393], [0.564, 7.515, 6.225], [7.137, 8.675, 11.435], [9.622, 7.086, 5.597], [4.414, 2.258, 5.089], [3.207, 2.069, 10.906], [9.591, 0.634, 11.227], [1.221, 1.483, 8.71], [6.127, 2.892, 8.264], [3.434, 6.524, 5.875], [5.155, 4.918, 11.587], [3.928, 3.719, 7.211], [5.436, 10.142, 5.48], [4.317, 1.161, 7.429], [8.194, 6.815, 6.348], [3.628, 3.622, 5.622], [8.135, 2.38, 6.939], [0.722, 5.062, 13.184], [0.884, 2.815, 6.207], [3.536, 6.479, 7.484], [10.136, 1.565, 8.936], [1.424, 10.497, 6.286], [8.848, 4.271, 8.452], [2.868, 0.084, 5.549], [5.616, 8.594, 6.044], [9.522, 3.444, 10.802], [0.703, 9.109, 5.967], [6.632, 7.168, 11.721], [2.926, 3.37, 11.816], [4.818, 10.116, 9.786], [10.112, 3.799, 6.118], [4.081, 2.618, 9.676], [3.621, 6.57, 9.11], [1.507, 2.741, 7.723], [5.202, 6.593, 9.574], [8.69, 8.863, 11.89], [4.603, 10.037, 11.409], [2.71, 7.846, 9.621], [9.638, 9.916, 17.374], [9.534, 2.535, 16.736], [9.337, 0.725, 23.244], [7.59, 10.109, 22.958], [9.029, 1.024, 21.087], [5.838, 9.787, 24.769], [7.588, 7.385, 22.765], [7.585, 2.135, 22.758], [9.469, 5.064, 19.245], [4.392, 5.743, 19.053], [1.778, 9.954, 15.145], [4.087, 8.639, 24.346], [9.043, 4.062, 14.935], [1.877, 2.2, 16.708], [0.586, 8.641, 24.35], [0.586, 4.862, 22.96], [0.668, 4.071, 18.408], [4.086, 10.11, 22.955], [7.586, 3.386, 24.344], [5.819, 0.929, 21.088], [7.588, 4.86, 22.958], [0.363, 1.739, 14.53], [7.469, 7.396, 20.647], [2.338, 2.094, 24.714], [2.342, 7.345, 24.722], [1.338, 5.484, 15.936], [5.837, 5.974, 23.249], [2.572, 0.745, 21.149], [8.957, 7.969, 17.641], [4.163, 9.295, 18.191], [4.085, 4.862, 22.959], [5.834, 7.346, 24.717], [5.836, 2.094, 24.712], [2.276, 6.158, 21.116], [0.531, 9.472, 20.062], [4.083, 7.386, 22.762], [8.51, 8.845, 19.632], [4.085, 2.136, 22.758], [9.333, 2.093, 24.717], [0.586, 10.111, 22.957], [2.336, 0.725, 23.243], [0.584, 7.388, 22.768], [6.731, 8.804, 17.749], [7.39, 2.208, 20.589], [7.588, 8.638, 24.348], [3.422, 9.539, 16.323], [2.336, 9.787, 24.77], [0.583, 2.138, 22.76], [4.085, 3.386, 24.344], [9.338, 9.785, 24.773], [9.334, 7.343, 24.726], [0.78, 7.511, 20.604], [9.336, 5.976, 23.252], [9.5, 0.134, 19.404], [0.585, 3.388, 24.346], [5.839, 0.723, 23.242], [2.336, 5.976, 23.251], [4.117, 6.98, 20.614], [2.71, 8.35, 20.176], [4.163, 0.962, 19.16], [5.703, 8.546, 20.402], [0.592, 0.471, 16.246], [3.95, 2.213, 20.683], [5.773, 10.129, 19.184], [5.836, 4.534, 24.772], [5.94, 6.109, 21.151], [-0.06, 6.947, 18.817], [7.843, 3.847, 19.44], [5.516, 3.301, 19.954], [9.336, 4.534, 24.774], [2.492, 10.171, 19.455], [2.335, 4.534, 24.774], [7.729, 6.433, 18.883], [-0.013, 7.61, 16.144], [9.363, 6.344, 21.058], [3.39, 2.445, 16.224], [1.63, 6.232, 13.03], [1.574, 7.24, 14.202], [4.216, 3.316, 17.166], [1.323, 7.008, 15.828], [8.62, 3.74, 16.394], [5.265, 8.646, 15.687], [0.75, 3.557, 15.086], [1.874, 10.235, 17.583], [5.777, 6.503, 16.916], [7.727, 7.692, 15.947], [0.583, 1.599, 19.171], [5.896, 4.667, 18.262], [3.038, 3.204, 14.915], [7.119, 3.541, 16.652], [0.864, 3.086, 19.572], [2.54, 7.621, 16.452], [1.367, 7.089, 11.775], [7.465, 0.884, 19.032], [3.099, 5.771, 12.794], [4.011, 1.052, 16.034], [6.305, 7.893, 16.525], [2.302, 3.212, 20.096], [9.039, 4.991, 17.206], [-0.217, 3.611, 20.542]]}, "run_times": ["melt and quench of 2 cells with the learned potential PET-MAD, 64 runs (172 atoms): 2,131 to 17,304 s each on 4 vCPUs (AMD EPYC, Intel Xeon).", "r²SCAN relaxation, 128 runs (172 atoms): 285 to 2,963 s each on 16 vCPUs (AMD EPYC, Intel Xeon).", "HSE06 single point, 4 runs (172 atoms): 396 to 627 s each on 16 vCPUs (AMD EPYC)."]}